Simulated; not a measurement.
{"formula": "Cu2CoSnS4", "space_group": "I-42m", "property": "a calculation that gave no result", "of": "the paramagnet's gap, local moment and mass enhancement, from its frontier d bands alone", "method": {"name": "DMFT on the frontier bands, starting from the crystal as relaxed in r²SCAN", "program": "Quantum ESPRESSO 7.5", "settings": {"bands": "r2scan", "kelvin": 600}, "in_general": "Dynamical mean-field theory, by quantum Monte Carlo without magnetic order, on only the r²SCAN d bands at the Fermi level, which must stand apart. U and J come from the constrained RPA, raised by 15% (PBEsol's by 30%) where only some d orbitals count. Only density–density terms are kept. Correlations between atoms, spin–orbit coupling and other bands, which may narrow a gap, are left out. Quantum ESPRESSO gives the bands, our DFT code U and J, w2dynamics the impurity's solution, and TRIQS the lattice sums. Our own scripts choose the bands, run the loop, fit the self-energy, and derive gaps, masses and γ."}, "notes": ["Its times may leave out other runs that it had begun."], "structure": {"cell": {"a": 5.382, "c": 10.712}, "sites": [["Cu", "4d", 0, 0.5, 0.25], ["Co", "2a", 0, 0, 0], ["Sn", "2b", 0, 0, 0.5], ["S", "8i", 0.2369, 0.2369, 0.1315]], "relaxed_in": "r²SCAN", "starting_structure": "a measured one from the Crystallography Open Database"}, "notes_on_the_results": {"notes": ["In r²SCAN without spin, Co's d bands at the Fermi level lie too near its other d bands to be treated without them, given Hund's coupling, and other bands cross those."]}, "run_times": {"this_calculation": ["Quantum ESPRESSO, r²SCAN ground state and orbital-projected bands (8 atoms): 6.3 min on 16 vCPUs (AMD EPYC)."]}}